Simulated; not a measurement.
{"formula": "Zr5Al", "space_group": "P-62m", "property": "plasma frequency and Fermi velocity", "method": {"name": "r²SCAN", "program": "The DFT code and BoltzTraP2 26.3.1", "known_error": "In our tests on 28 metals, its plasma frequencies missed the measured ones by 13% in the median and were mostly too high, most of all in the magnets Fe and FeSn, at 1.7 and 2.6 times the measured."}, "notes": ["BoltzTraP2 interpolated the bands from 133 irreducible k-points. The sums over the Fermi surface are at 300 K, without spin–orbit coupling. The plasma frequency is Drude's, unscreened. All electrons are taken to have one mean free path λ, which isn't calculated. Correlations that make electrons heavier are left out."], "caution": "The crystal's structure or ground state is in some doubt; see the notes after the results.", "values": {"plasma_frequency_eV": 2.56, "rms_fermi_velocity_1e5_m_per_s": 2.86, "resistivity_times_mean_free_path_1e-16_ohm_m2": 22.1, "lowest_plasma_frequency_eV": 2.41, "highest_plasma_frequency_eV": 2.85, "resistivity_times_mean_free_path_along_best_axis_1e-16_ohm_m2": 19.5, "resistivity_times_mean_free_path_along_worst_axis_1e-16_ohm_m2": 23.7}, "structure": {"cell": {"a": 5.494, "c": 5.075}, "sites": [["Zr", "2c", "1/3", "2/3", 0], ["Zr", "3g", 0.3168, 0, 0.5], ["Al", "1a", 0, 0, 0]], "relaxed_in": "r²SCAN", "starting_structure": "a calculated one from the Open Quantum Materials Database"}, "ground_state": {"method": "r²SCAN", "program": "dft", "energy_above_hull_meV_per_atom": 67, "magnetic_order": "none"}, "notes_on_the_results": {"notes": ["The plasma frequency is 2.41 eV in the ab plane and 2.85 along c, with a root mean square of 2.56. On their own k-mesh, these sums have 0.68 states per eV and atom at the Fermi level.", "The resistivity times λ is 23.7 × 10⁻¹⁶ Ω m² in the ab plane and 19.5 along c, with a harmonic mean of 22.1.", "The remaining notes are on the crystal's structure and ground state.", "Another structure of this formula, one from Alexandria in space group Cmmm, lies 31 meV per atom below the crystal."]}, "run_times": {"this_property": ["r²SCAN single point with band energies, 2 runs (6 atoms, 392 k-points): 20 s (bands at 60 k-points) and 24 s (bands at 133 k-points) on 4 vCPUs (Intel Xeon).", "r²SCAN single point with band energies (6 atoms, 392 k-points, bands at 320 k-points): 9 s on 16 vCPUs (Intel Xeon).", "BoltzTraP2, band interpolation and Boltzmann transport, 2 runs (6 atoms, 6 bands): 3 s (60 irreducible k-points) and 3 s (133 irreducible k-points) on 4 vCPUs (Intel Xeon).", "Together these used 5.7 vCPU-minutes."]}}